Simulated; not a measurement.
{"formula": "Cs4NaAg3F12", "space_group": "I4/mmm", "property": "relaxed structure and formation energy", "method": {"name": "r²SCAN", "program": "dft", "known_error": "On oxides and halides in our tests, it missed measured formation enthalpies by 0.07 eV per atom and volumes by 1% on average. Its competing phases and elements may have used any of our builds. Put on one zero, their energies agreed within 0.13 meV per atom in nine of ten, but about one magnetic run in fifty ended in another state."}, "notes": ["A learned potential took the relaxation's first steps, and DFT finished it. No distortion of lower symmetry was looked for, except any that an order of spins or orbitals brings, so the crystal may be unstable against one.", "The hull is built from a list of measured and predicted phases of these elements, in the same method. Most of those were relaxed by a learned potential and then loosely by DFT, which in a few left the potential's cell as it was.", "In our tests the cohesive energies of 22 transition metals missed by 0.4 eV per atom on average, and a compound carries its elements' errors in proportion.", "A label such as Ag1 counts that element's sites, in the structure's order.", "The formation energy is relative to bcc Cs, bcc Na, fcc Ag and F₂ molecules.", "r²SCAN can choose the wrong magnetic order, or give one to a crystal that really has none."], "caution": "Some of these results are doubtful; see the notes after them.", "values": {"formation_energy_eV_per_atom": -2.228, "energy_above_hull_meV_per_atom": 0, "cohesive_energy_eV_per_atom": 3.38, "band_gap_eV": 0.44, "density_g_per_cm3": 5.25, "volume_Å3_per_atom": 17.5, "magnetic_order": "antiferromagnetic", "kind_of_order_is_decided_in_this_method": true, "net_moment_μB_per_formula_unit": 0.0, "dimensions_of_bonding": 3, "is_polar": false, "nearest_neighbours_Å": {"Ag–F": 2.08, "Na–F": 2.24, "Cs–F": 3.12}, "neighbours": {"Cs": "12 F (4 at 3.12, 4 at 3.13 and 4 at 3.18 Å) [CsF₁₂ cuboctahedron]", "Na": "6 F (2 at 2.24 and 4 at 2.42 Å) [NaF₆ octahedron]", "Ag1": "6 F (2 at 2.09 and 4 at 2.12 Å) [AgF₆ octahedron]", "Ag2": "6 F (2 at 2.08, 2 at 2.17 and 2 at 2.37 Å) [AgF₆ octahedron, uneven bonds]", "F1 and F4": "2 Ag at 2.12 to 2.37 Å (180° apart) and 4 Cs at 3.12 to 3.18 Å", "F2 and F3": "1 Ag at 2.08 to 2.09 Å, 1 Na at 2.24 to 2.42 Å and 4 Cs at 3.13 to 3.18 Å"}, "shortest_distances_of_other_pairs_Å": {"Cs–Na": 3.85, "Cs–Ag": 3.85}, "lowest_mixture_of_other_formulas": [{"formula": "CsAgF3", "space_group": "I4/mcm", "share_of_atoms": 0.5, "formation_energy_eV_per_atom": -2.085, "structure_is_from": "the Materials Project"}, {"formula": "Cs2NaAgF6", "space_group": "Fm-3m", "share_of_atoms": 0.5, "formation_energy_eV_per_atom": -2.368, "structure_is_from": "our own calculations"}], "energy_above_that_mixture_meV_per_atom": -1}, "structure": {"cell": {"a": 8.987, "c": 8.669}, "sites": [["Cs", "8f", 0.25, 0.25, 0.25], ["Na", "2a", 0, 0, 0], ["Ag", "2b", 0, 0, 0.5], ["Ag", "4c", 0, 0.5, 0], ["F", "4d", 0, 0.5, 0.25], ["F", "4e", 0, 0, 0.2587], ["F", "8i", 0.2689, 0, 0], ["F", "8j", 0.2637, 0.5, 0]], "relaxed_in": "r²SCAN", "before_relaxation": {"source": "a calculated one from the Alexandria database", "space_group": "Im-3m", "cell": {"a": 9.009}, "sites": [["Cs", "8c", 0.25, 0.25, 0.25], ["Na", "2a", 0, 0, 0], ["Ag", "6b", 0, 0.5, 0.5], ["F", "12d", 0.25, 0, 0.5], ["F", "12e", 0.2652, 0, 0]]}}, "notes_on_the_results": {"notes": ["The crystal's relaxation began in space group Im-3m with 20 atoms in the primitive cell, and didn't keep that symmetry.", "Through its 6 F, Na shares corners with 6 Ag. Through its 6 F, each Ag shares corners with 2 Na and 4 Ag (Ag–F–Ag 180°). That count leaves out Cs.", "No other structure of this formula was found to lie lower.", "Against the structure on which the magnetic orders were first compared, the lowest one's relaxation strains the crystal by up to 2.1% and shifts atoms by up to 0.12 Å.", "Whether the band gap is direct is left open, since the calculated cell, of 40 atoms, is nearly 8 copies of a smaller one, whose bands it folds together.", "Without a U, the gap in r²SCAN of a compound with moments on an open d shell can be several times too narrow."]}, "run_times": {"relaxation_and_ground_state": ["The learned potential PET-MAD, first guess at the structure, which DFT may not use (20 atoms): 11 s on 4 vCPUs (Intel Xeon).", "r²SCAN single point, 5 runs (20 atoms): from 8 s (5×5×5 k-mesh, light settings) to 20 s (3×3×3 k-mesh, spin-polarised) on 4 vCPUs (Intel Xeon), summing to 73 s.", "r²SCAN single point, 7 runs (spin-polarised): from 9 s (20 atoms, 5×5×5 k-mesh, light settings) to 48 s (40 atoms, 54 k-points) on 16 vCPUs (Intel Xeon), summing to 2.9 min.", "r²SCAN relaxation, 4 runs (spin-polarised): from 7 s (20 atoms, 5×5×5 k-mesh, 5 steps) to 2.2 min (40 atoms, 54 k-points, 6 steps) on 16 vCPUs, summing to 3.0 min.", "r²SCAN single point with band energies, 2 runs (40 atoms, 54 k-points, spin-polarised): 60 s (bands at 28 k-points) and 67 s (bands at 45 k-points) on 16 vCPUs (Intel Xeon).", "Together these used 2.2 vCPU-hours."]}}